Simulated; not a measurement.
{"material": "amorphous SiO₂/largely crystalline HfO₂ with an oxide layer of 50% Dy and 50% Nd", "family": "dipole layers between amorphous silica and largely crystalline hafnia", "design": {"dopant": "Dy", "codopant": "Nd", "share": 50}, "added_cations_1e14_per_cm2": {"Dy": 3.63, "Nd": 3.63}, "method": "Learned potentials made this structure. NEP89 quenched the two films, and PET-MAD relaxed them, and then, with every mass set to 25 u, melted the middle of the stack at 5000 K, held it at 3200 K for 4.5 ps, cooled it to 1400 K in 9 ps and then to 100 K, and relaxed it. r²SCAN in our DFT code at 500 eV (PAW, Γ point, dipole correction) then relaxed it for up to 12 steps, towards 0.12 eV/Å. Atoms tagged 0 stayed where the potentials put them, and those tagged 2 moved as one body. The undoped stacks' and crystalline oxides' values were calculated beforehand in our DFT code, with the same PAW files. A threshold shift is the vacuum step of a blank, which is the same stack with a layer of HfO₂, less this stack's. The learned potential is poor for open 4f shells, so it melted Y in place of Dy, and only the DFT relaxation tells the two apart. There Dy is trivalent, with its 4f electrons held in the core, so their levels are left out of the gap. The learned potential is poor for open 4f shells, so it melted La in place of Nd, and only the DFT relaxation tells the two apart. There Nd is trivalent, with its 4f electrons held in the core, so their levels are left out of the gap.", "check_against_measurements": "This method missed its check: for six elements, differences between mean shifts were 0.32 V off, where 0.25 was allowed and predicting no change gives 0.44. That supports a large change's direction, and not its size. The other quantities are unchecked. Measured with Dy alone, in other stacks: about −0.25 V from a 1 nm cap, of which an unknown share reached the interface (Van Elshocht et al., Journal of Vacuum Science and Technology B 27, 209, 2009). No measured shift was compared for Nd.", "limits": "There is no silicon channel, gate metal or fixed charge, and the layer was put at the interface by hand. The potentials have no explicit long-range electrostatics. PET-MAD's energies favour large dipoles more than r²SCAN's do, so it probably exaggerates differences between layers. The slab's free faces can set its gap. The melt's height is fixed by an assumed volume for each oxide, which the added thickness mostly repeats.", "note": "This is one small glass. Its step scatters from glass to glass by 0.6 to 1.2 V, depending on the layer, so only the mean of many is a prediction. A state's shares are as our DFT code divides it among the atoms, and another division would give other shares.", "caution": "Some of these results are doubtful; see the notes after them.", "zero_of_the_shifts": "The blank only adds HfO₂ to HfO₂, which should shift nothing, yet its vacuum step lies 0.26 ± 0.05 V from that of the stack with no layer, for an unknown cause. So the zero of these shifts is unsure by about that much, and those from the blank were mostly more negative than the measured ones.", "threshold_shift_of_all_cells_V": {"mean": -0.592, "standard_error": 0.069, "cells": 128, "mean_from_the_stack_with_no_layer": -0.327}, "r2SCAN": {"vacuum_step_hafnia_less_silica_eV": -0.158, "slab_gap_eV": 3.661, "highest_filled_state_shares": {"Si": 0.0, "O": 0.96, "Hf": 0.04, "Nd": 0.0, "Dy": 0.0}, "lowest_empty_state_shares": {"Si": 0.03, "O": 0.39, "Hf": 0.17, "Nd": 0.36, "Dy": 0.04}, "threshold_shift_V": -2.147, "largest_force_left_eV_per_angstrom": 0.055, "dopants": {"Dy": {"effective_coordination_number": 5.62, "oxygen_bond_angstrom": 2.263, "share_of_its_oxygens_on_Si": 0.52, "share_of_its_oxygens_on_Hf": 0.52}, "Nd": {"effective_coordination_number": 5.93, "oxygen_bond_angstrom": 2.432, "share_of_its_oxygens_on_Si": 0.57, "share_of_its_oxygens_on_Hf": 0.65}}, "Si_O_Si_bridges": 39, "oxygens_on_one_Si": 18, "O_O_bonds": 0}, "structure_from_the_learned_potentials": {"cell_angstrom": [10.5, 10.5, 29.0], "elements": "Si O Si Si Si O O Si O O Si O O O O O Si O Si O O O O Si O Si Si O O O O Si O O O Si Si Si O O O Si Si Si Si O Si O O O O O O Si O O Si O O O O O O O O O Si O O Si O O Hf Hf O O O O Hf O Hf O O O O O O O Hf O O O O Hf Hf O O O Hf Hf O O Hf Hf O O O Hf O O O O O O O Hf Hf O Hf O O O O O O O O Hf O Hf O Hf Hf O O Hf O Hf O Hf O Hf Hf O O Nd Dy O Dy O O O O O O O Nd O O Dy Nd O Nd Dy", "tags": "00010100000110000111010101100011010000111011011010101100001101001110101121222121112211121121222212212221221122112221221111221112121121122122111111111111111111111111", "positions_angstrom": [[4.517, 4.554, 6.006], [3.075, 4.313, 6.7], [4.161, 9.939, 6.024], [1.014, 4.898, 15.991], [8.043, 7.101, 6.089], [4.41, 0.723, 10.007], [4.951, 3.144, 5.35], [3.866, 0.668, 8.504], [1.1, 3.578, 8.366], [8.564, 9.489, 8.455], [5.426, 1.963, 6.367], [6.634, 9.879, 10.146], [8.011, 9.57, 13.642], [9.339, 2.092, 8.095], [1.422, 2.11, 6.259], [8.844, 5.83, 5.493], [1.598, 0.598, 6.84], [2.253, 4.798, 16.977], [5.839, 0.673, 10.795], [8.169, 7.536, 10.171], [9.036, 8.365, 6.151], [1.323, 1.948, 12.838], [6.899, 2.22, 6.932], [1.261, 0.586, 13.702], [2.257, 0.732, 8.318], [6.978, 6.503, 10.684], [8.064, 9.183, 9.94], [7.51, 6.721, 7.587], [4.508, 1.939, 7.721], [8.569, 0.456, 6.198], [1.816, 6.89, 12.753], [2.887, 5.719, 13.078], [5.689, 4.797, 7.113], [2.0, 4.441, 12.468], [2.621, 10.382, 5.804], [6.006, 6.187, 7.886], [9.541, 4.578, 6.208], [8.461, 1.982, 6.713], [4.282, 5.993, 12.289], [5.943, 6.108, 9.501], [9.533, 6.965, 13.377], [9.264, 9.726, 6.988], [0.942, 3.473, 13.224], [5.358, 6.992, 13.049], [1.624, 3.633, 6.813], [7.773, 0.698, 15.574], [3.631, 9.266, 14.444], [5.227, 0.574, 5.552], [7.725, 5.208, 11.315], [0.638, 4.596, 5.949], [9.895, 3.896, 12.933], [5.017, 7.252, 7.165], [0.035, 10.145, 13.129], [8.213, 9.654, 15.298], [9.304, 4.631, 7.842], [4.519, 5.859, 5.015], [5.155, 7.275, 5.538], [0.322, 10.137, 7.032], [1.05, 0.958, 15.25], [6.775, 2.034, 10.694], [6.736, 7.377, 5.154], [4.911, 4.746, 16.86], [4.384, 8.617, 5.117], [4.37, 9.854, 7.663], [3.472, 5.454, 14.583], [9.638, 3.597, 10.292], [8.987, 10.369, 12.596], [8.979, 3.137, 5.691], [6.314, 7.414, 11.833], [10.008, 3.449, 8.727], [1.109, 3.699, 14.842], [2.717, 8.33, 15.385], [3.679, 2.865, 22.464], [10.434, 3.767, 18.727], [8.922, 1.454, 21.979], [3.681, 1.492, 23.939], [1.932, 3.982, 22.162], [3.522, 8.11, 20.365], [0.18, 2.868, 22.46], [6.912, 6.47, 17.652], [5.304, 1.566, 19.77], [2.365, 0.052, 17.987], [5.427, 1.454, 21.978], [3.677, 6.752, 23.91], [4.429, 1.954, 17.877], [8.554, 4.731, 19.105], [9.22, 7.425, 17.927], [1.934, 9.239, 22.15], [3.652, 3.847, 18.477], [6.148, 6.208, 14.239], [7.179, 4.313, 23.983], [0.088, 2.614, 20.34], [3.676, 4.31, 23.985], [0.182, 8.122, 22.431], [5.427, 5.46, 23.548], [8.928, 3.98, 22.168], [8.437, 10.04, 18.596], [3.685, 9.548, 23.969], [8.932, 0.198, 23.556], [2.028, 6.785, 19.876], [5.427, 3.98, 22.173], [0.181, 4.313, 23.977], [7.182, 8.119, 22.435], [5.476, 4.341, 14.941], [0.178, 6.752, 23.902], [5.425, 6.707, 21.956], [3.65, 0.319, 20.218], [9.099, 6.648, 19.783], [5.436, 9.237, 22.153], [1.931, 6.712, 21.952], [1.765, 2.72, 18.277], [7.232, 2.001, 20.223], [7.176, 1.494, 23.94], [0.183, 9.55, 23.969], [0.181, 1.494, 23.93], [6.937, 8.584, 18.277], [3.683, 8.12, 22.432], [7.176, 6.753, 23.911], [7.984, 3.15, 11.789], [9.255, 2.18, 18.001], [3.463, 5.694, 19.087], [7.434, 7.804, 20.092], [8.923, 6.709, 21.953], [7.186, 9.549, 23.974], [7.331, 4.068, 16.066], [3.508, 2.821, 20.294], [0.186, 7.895, 20.25], [1.931, 5.46, 23.541], [2.179, 7.87, 18.148], [7.176, 2.866, 22.466], [7.271, 8.636, 16.103], [6.826, 4.587, 18.006], [8.929, 5.46, 23.543], [9.722, 9.13, 15.608], [0.493, 5.449, 19.587], [5.434, 0.198, 23.557], [1.935, 1.456, 21.977], [8.96, 1.084, 19.759], [8.932, 9.237, 22.151], [1.935, 0.198, 23.555], [5.751, 10.166, 18.967], [1.946, 1.309, 19.828], [3.806, 9.318, 18.84], [10.12, 4.427, 16.727], [6.78, 3.284, 13.48], [8.483, 6.555, 15.78], [5.978, 1.195, 14.165], [5.588, 3.732, 19.236], [0.75, 8.094, 14.209], [5.5, 0.426, 12.327], [8.662, 1.43, 12.734], [2.47, 10.007, 13.487], [4.64, 8.335, 13.6], [4.487, 2.628, 14.925], [4.941, 8.158, 17.652], [4.372, 10.448, 15.237], [0.216, 9.236, 17.943], [9.045, 9.756, 11.11], [0.312, 0.148, 19.787], [3.556, 6.691, 16.773], [9.207, 2.478, 15.68], [0.663, 6.391, 15.558], [10.119, 5.97, 11.606], [3.061, 1.433, 16.344]]}, "structure_after_r2SCAN": {"cell_angstrom": [10.5, 10.5, 29.0], "elements": "Si O Si Si Si O O Si O O Si O O O O O Si O Si O O O O Si O Si Si O O O O Si O O O Si Si Si O O O Si Si Si Si O Si O O O O O O Si O O Si O O O O O O O O O Si O O Si O O Hf Hf O O O O Hf O Hf O O O O O O O Hf O O O O Hf Hf O O O Hf Hf O O Hf Hf O O O Hf O O O O O O O Hf Hf O Hf O O O O O O O O Hf O Hf O Hf Hf O O Hf O Hf O Hf O Hf Hf O O Nd Dy O Dy O O O O O O O Nd O O Dy Nd O Nd Dy", "tags": "00010100000110000111010101100011010000111011011010101100001101001110101121222121112211121121222212212221221122112221221111221112121121122122111111111111111111111111", "positions_angstrom": [[4.517, 4.554, 6.006], [3.075, 4.313, 6.7], [4.161, 9.939, 6.024], [0.927, 4.738, 15.83], [8.043, 7.101, 6.089], [4.381, 0.723, 10.01], [4.951, 3.144, 5.35], [3.866, 0.668, 8.504], [1.1, 3.578, 8.366], [8.564, 9.489, 8.455], [5.426, 1.963, 6.367], [6.508, 9.749, 10.012], [7.976, 9.472, 13.585], [9.339, 2.092, 8.095], [1.422, 2.11, 6.259], [8.844, 5.83, 5.493], [1.598, 0.598, 6.84], [2.155, 4.626, 16.822], [5.828, 0.561, 10.755], [8.155, 7.504, 10.178], [9.036, 8.365, 6.151], [1.234, 1.84, 12.643], [6.899, 2.22, 6.932], [1.152, 0.497, 13.548], [2.257, 0.732, 8.318], [6.966, 6.457, 10.683], [7.988, 9.141, 9.902], [7.51, 6.721, 7.587], [4.508, 1.939, 7.721], [8.569, 0.456, 6.198], [1.635, 6.799, 12.621], [2.751, 5.653, 12.923], [5.689, 4.797, 7.113], [1.88, 4.364, 12.29], [2.621, 10.382, 5.804], [6.006, 6.187, 7.886], [9.541, 4.578, 6.208], [8.461, 1.982, 6.713], [4.139, 5.994, 12.142], [5.926, 6.099, 9.489], [9.373, 6.859, 13.412], [9.264, 9.726, 6.988], [0.874, 3.358, 13.076], [5.237, 6.92, 12.969], [1.624, 3.633, 6.813], [7.652, 0.551, 15.532], [3.525, 9.168, 14.371], [5.227, 0.574, 5.552], [7.685, 5.134, 11.276], [0.638, 4.596, 5.949], [9.814, 3.81, 12.878], [5.017, 7.252, 7.165], [-0.02, 9.998, 12.973], [8.149, 9.525, 15.244], [9.304, 4.631, 7.842], [4.519, 5.859, 5.015], [5.155, 7.275, 5.538], [0.322, 10.137, 7.032], [0.831, 0.917, 15.064], [6.823, 1.874, 10.64], [6.736, 7.377, 5.154], [4.813, 4.588, 16.702], [4.384, 8.617, 5.117], [4.37, 9.854, 7.663], [3.328, 5.343, 14.413], [9.636, 3.592, 10.28], [8.916, 10.321, 12.57], [8.979, 3.137, 5.691], [6.272, 7.342, 11.82], [10.008, 3.449, 8.727], [1.094, 3.553, 14.681], [2.609, 8.187, 15.251], [3.55, 2.672, 22.271], [10.324, 3.585, 18.54], [8.794, 1.261, 21.785], [3.552, 1.3, 23.745], [1.803, 3.79, 21.968], [3.385, 7.941, 20.163], [0.052, 2.675, 22.266], [6.807, 6.284, 17.52], [5.182, 1.375, 19.583], [2.188, -0.12, 17.795], [5.299, 1.261, 21.785], [3.548, 6.559, 23.716], [4.307, 1.783, 17.694], [8.448, 4.526, 18.911], [9.155, 7.188, 17.742], [1.805, 9.046, 21.957], [3.539, 3.689, 18.334], [5.986, 6.083, 14.142], [7.051, 4.12, 23.789], [-0.037, 2.434, 20.144], [3.547, 4.117, 23.791], [0.054, 7.93, 22.237], [5.299, 5.268, 23.354], [8.799, 3.787, 21.974], [8.32, 9.839, 18.43], [3.557, 9.356, 23.775], [8.804, 0.005, 23.362], [1.903, 6.605, 19.69], [5.299, 3.788, 21.979], [0.053, 4.12, 23.784], [7.054, 7.926, 22.241], [5.36, 4.206, 14.802], [0.05, 6.56, 23.709], [5.296, 6.515, 21.763], [3.515, 0.135, 20.023], [8.978, 6.436, 19.605], [5.308, 9.044, 21.96], [1.803, 6.519, 21.758], [1.653, 2.54, 18.08], [7.111, 1.815, 20.013], [7.048, 1.302, 23.746], [0.055, 9.357, 23.775], [0.053, 1.301, 23.736], [6.802, 8.402, 18.119], [3.555, 7.927, 22.238], [7.048, 6.56, 23.717], [7.922, 3.058, 11.78], [9.179, 1.976, 17.8], [3.361, 5.542, 18.901], [7.32, 7.607, 19.908], [8.795, 6.516, 21.759], [7.057, 9.356, 23.78], [7.255, 3.911, 15.886], [3.372, 2.633, 20.11], [0.055, 7.712, 20.044], [1.802, 5.268, 23.347], [2.042, 7.686, 17.962], [7.048, 2.673, 22.272], [7.217, 8.436, 15.961], [6.708, 4.401, 17.831], [8.8, 5.267, 23.35], [9.677, 9.08, 15.58], [0.38, 5.25, 19.422], [5.306, 0.005, 23.364], [1.807, 1.263, 21.783], [8.836, 0.9, 19.568], [8.803, 9.045, 21.958], [1.806, 0.006, 23.361], [5.619, 9.988, 18.789], [1.812, 1.124, 19.646], [3.661, 9.148, 18.64], [10.02, 4.247, 16.523], [6.653, 3.16, 13.345], [8.421, 6.359, 15.686], [5.862, 1.053, 14.167], [5.465, 3.548, 19.067], [0.623, 8.003, 14.158], [5.551, 0.276, 12.287], [8.67, 1.392, 12.815], [2.401, 9.959, 13.416], [4.553, 8.279, 13.51], [4.35, 2.509, 14.78], [4.82, 7.985, 17.465], [4.255, 10.329, 15.201], [0.082, 9.024, 17.892], [8.886, 9.844, 11.044], [0.179, -0.033, 19.653], [3.437, 6.526, 16.619], [9.139, 2.294, 15.524], [0.572, 6.235, 15.42], [10.039, 5.854, 11.636], [2.862, 1.336, 16.22]]}, "notes_on_the_results": {"known_limit": "Where our DFT code holds a lanthanide's 4f shell in the core, it uses pslibrary's PAW files with an added f projector. That projector was set by agreement with VASP, so a repeat in VASP isn't wholly independent. "}, "run_times": ["melt and quench of 2 cells with the learned potential PET-MAD, 64 runs (164 atoms): 3,372 to 6,911 s each on 4 vCPUs (AMD EPYC).", "r²SCAN relaxation in our DFT code, 128 runs (164 atoms): 130 to 1,704 s each on 16 vCPUs (AMD EPYC, Intel Xeon).", "HSE06 single point in our DFT code, 4 runs (164 atoms): 450 to 790 s each on 16 vCPUs (AMD EPYC)."]}